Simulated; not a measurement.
{"formula": "NbOI2Br", "space_group": "C2", "property": "band gap", "method": {"name": "HSE06, without phonons or spin–orbit coupling, but for the values that name the coupling", "program": "dft", "known_error": "We have no test on such crystals, and in our tests on other compounds of early transition metals HSE06 was usually wider than the measured gap, mostly an edge of absorption, by 0.4 to 1.0 eV."}, "notes": ["HSE06's band edges were sought on its k-mesh, at points where the ground state's bands lie at or near their edges, and where its own levels pointed to a narrower gap. So a place that symmetry doesn't fix is usually taken from those bands, and is only rough.", "The change that spin–orbit coupling makes to the gap is from HSE06 made self-consistent with it.", "Coordinates of k are in the reciprocal axes of the conventional cell."], "values": {"band_gap_eV": 1.82, "gap_type": "direct", "valence_top_at": "near k = (0.24, 0, 0.01)", "conduction_bottom_at": "near k = (0.24, 0, 0.01)", "least_direct_gap_eV": 1.82, "band_gap_with_spin_orbit_eV": 1.65, "least_direct_gap_with_spin_orbit_eV": 1.65}, "structure": {"cell": {"a": 14.355, "b": 3.895, "c": 12.164, "beta": 118.92}, "sites": [["Nb", "4c", 0.116, 0, 0.1858], ["O", "4c", 0.109, 0.536, 0.1754], ["I", "4c", 0.106, 0.0415, 0.3982], ["I", "4c", 0.1743, 0.5424, 0.7234], ["Br", "4c", 0.097, 0.0496, 0.9528]], "relaxed_in": "r²SCAN+rVV10", "starting_structure": "a calculated one, made by putting other elements into a structure from the Materials Project or the Crystallography Open Database and relaxing it with the learned potential PET-OMat"}, "ground_state": {"method": "r²SCAN+rVV10", "program": "dft", "energy_above_hull_meV_per_atom": 2, "band_gap_eV": 1.29, "band_gap_with_spin_orbit_eV": 1.15, "magnetic_order": "none"}, "notes_on_the_results": {"notes": ["The valence bands are as high at a point near k = (0.4, 0, −0.18), to within 0.01 eV.", "The conduction bands are as low at Γ, to within 0.01 eV."]}, "run_times": {"this_property": ["HSE06 single point with band energies, 2 runs (10 atoms): 33 s (24 k-points, bands at 3 k-points) and 50 s (54 k-points, bands at 8 k-points) on 16 vCPUs (Intel Xeon).", "HSE06+SOC single point with band energies (10 atoms, 24 k-points, bands at 3 k-points): 3.7 min on 16 vCPUs (Intel Xeon).", "Together these used 81 vCPU-minutes."]}}